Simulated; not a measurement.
{"formula": "Mn(BF4)2", "space_group": "C2/m", "property": "band gap and magnetic moments under pressure", "method": {"name": "r²SCAN+U+rVV10 (U = 1.7 eV on Mn), from cells of slightly less and more volume with the shape and atoms relaxed, at 0 K", "program": "dft", "known_error": "In our tests of r²SCAN on nine mostly stiff crystals without moments, the gap's dE/d ln V was on average 1.0 eV from the measured one and its dE/dP 7 meV per GPa, though a soft crystal's error per GPa can be many times that, and those tests say nothing of a magnet's slopes."}, "notes": ["Its molecules, chains or layers are only weakly bound to one another, so the modulus, and any slope per GPa, is rough.", "The remaining notes are on the crystal's structure and ground state.", "In our tests on five chlorides and bromides, the gap in r²SCAN with a U was up to 1.5 eV too narrow. We have tested no fluoride, whose gap may be several eV too narrow.", "r²SCAN+U+rVV10 can choose the wrong magnetic order, or give one to a crystal that really has none."], "caution": "Some of these results are doubtful; see the notes after them.", "structure": {"cell": {"a": 9.282, "b": 5.396, "c": 5.049, "beta": 105.56}, "sites": [["Mn", "2a", 0, 0, 0], ["B", "4i", 0.2008, 0, 0.6792], ["F", "4i", 0.1595, 0, 0.3875], ["F", "4i", 0.3523, 0, 0.7765], ["F", "8j", 0.1328, 0.206, 0.7723]], "relaxed_in": "r²SCAN+U+rVV10 (U = 1.7 eV on Mn)", "starting_structure": "a calculated one from the Alexandria database"}, "values": {"gap_slope_with_pressure_meV_per_GPa": 93.3, "gap_slope_with_log_volume_eV": -1.46, "least_direct_gap_slope_with_log_volume_eV": -1.63, "log_moment_slope_with_log_volume": 0.0, "hydrostatic_bulk_modulus_GPa": 15.7}, "ground_state": {"method": "r²SCAN+U+rVV10", "program": "dft", "energy_above_hull_meV_per_atom": 52, "band_gap_eV": 6.02, "magnetic_order": "ferromagnetic", "kind_of_order_is_decided_in_this_method": false}, "notes_on_the_results": {"notes": ["With 2% less and more volume (steps of 0.02 in ln V), and the shape and atoms relaxed, in the same magnetic order, the pressure changes by +0.34 and −0.29 GPa, which is a bulk modulus of 15.7 GPa. Each 1% of volume changes a by 0.35%, b by 0.78% and c by −0.23%, and the angles too.", "The r²SCAN+U+rVV10 gap changes by +31 meV when squeezed and by −28 meV when stretched, so dE/d ln V is −1.46 eV and dE/dP is 93.3 meV per GPa.", "The least direct gap changes by +34 meV when squeezed and by −31 meV when stretched, so its dE/d ln V is −1.63 eV and its dE/dP is 104.1 meV per GPa.", "The integral of the spin density's size, which is 0.46 μB per atom, changes by 0.00% when squeezed and by 0.00% when stretched, so d ln m/d ln V is 0.00. The net moment doesn't change.", "In this method a strain lowers the structure's energy, so it is mechanically unstable, and these results are for it with its symmetry kept.", "The remaining notes are on the crystal's structure and ground state.", "The crystal lies 52 meV per atom above another structure of this formula, a measured one (COD 4331423) in space group Pnma.", "The magnetic order is undecided, since the lowest states are too close to rank with confidence.", "The gap depends on the order: in r²SCAN+U+rVV10 and on the same k-points, another state, with opposed spins and no net moment, has a gap that is 0.10 eV wider."]}, "run_times": {"this_property": ["r²SCAN+U+rVV10 relaxation in a fixed cell, 9 runs (11 atoms, 336 k-points, spin-polarised): from 11 s (2 steps) to 26 s (5 steps) on 16 vCPUs (AMD EPYC), summing to 2.6 min.", "r²SCAN+U+rVV10 single point with band energies, 3 runs (11 atoms, 336 k-points, bands at 63 k-points, spin-polarised): 10 to 12 s each on 16 vCPUs (AMD EPYC), summing to 32 s.", "Together these used 50 vCPU-minutes."]}}